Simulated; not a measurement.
{"formula": "SrCaHfTiO6", "space_group": "F-43m", "property": "lattice thermal conductivity", "of": {"temperature_K": 300}, "method": {"name": "harmonic phonons by finite displacements in r²SCAN", "program": "Our DFT code for the forces and phonopy 4.13 for the interpolation, with our own scripts for the force constants and sums", "known_error": "In our tests of r²SCAN, 11 of 136 crystals with a measured structure had an imaginary mode, and in 7 crystals whose lowest mode was at 20i to 73i cm⁻¹, VASP's lay within 9 cm⁻¹ of it."}, "notes": ["The values leave out spin–orbit coupling.", "The remaining notes are on the crystal's structure and ground state.", "In a wide-gap oxide of Ti, V, Nb, Ta, Mo or W, the gap in r²SCAN is typically 0 to 15% below the measured edge of absorption, by our tests."], "caution": "Some of these results are doubtful; see the notes after them.", "structure": {"cell": {"a": 7.976}, "sites": [["Sr", "4a", 0, 0, 0], ["Ca", "4b", 0.5, 0.5, 0.5], ["Hf", "4c", 0.25, 0.25, 0.25], ["Ti", "4d", 0.75, 0.75, 0.75], ["O", "24g", 0.5066, 0.25, 0.25]], "relaxed_in": "r²SCAN", "starting_structure": "a calculated one from the Alexandria database"}, "values": {"conductivity_W_per_m_K": null}, "ground_state": {"method": "r²SCAN", "program": "our DFT code", "energy_above_hull_meV_per_atom": 79, "magnetic_order": "none"}, "notes_on_the_results": {"notes": ["No conductivity was calculated, since the Boltzmann equation needs every phonon to be real.", "There are imaginary modes at 6 of the 6 wavevectors that were calculated. The lowest calculated mode is 191i cm⁻¹ at Γ. It has 100% of its kinetic energy on O. O moves furthest. So the crystal would distort at 0 K, unless zero-point motion prevents it. Heat can make such a structure stable, which harmonic phonons can't show."]}, "run_times": {"this_property": ["Our DFT code, r²SCAN single point, 7 runs (10 atoms, 128 k-points): 8 to 20 s each on 4 vCPUs (AMD EPYC), summing to 2.0 min.", "Our DFT code, r²SCAN single point, 31 runs: from 10 s (20 atoms, 64 k-points) to 33 s (40 atoms, 32 k-points) on 16 vCPUs, summing to 9.4 min.", "Our DFT code, r²SCAN DFPT permittivity and Born charges with their ground state (10 atoms, 4×4×4 k-mesh, further k-points of its own for the field's response): 15 s on 4 vCPUs (AMD EPYC).", "phonopy, phonon spectrum and thermal properties from given force constants (10 atoms): 3 s on 4 vCPUs (Intel Xeon).", "phonopy, phonon density of states from given force constants (10 atoms): 2 s on 4 vCPUs (Intel Xeon).", "Together these used 2.7 vCPU-hours."]}}